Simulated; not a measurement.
{"material": "amorphous Si₉₃La₇ oxynitride with 80% N", "family": "silicate glasses and oxynitrides", "design": {"base": "Si", "second": "La", "second_percent": 7, "third": null, "third_percent": 0, "fourth": null, "fourth_percent": 0, "nitrogen": 80}, "nominal_atomic_percent": {"La": 2.91, "N": 46.72, "O": 11.68, "Si": 38.69}, "method": "One cell of this glass, which learned potentials quenched from the melt and DFT then relaxed. One cell's values scatter about the glass's. Springs kept the hot anions from pairing. So fast a quench leaves more disorder than a real glass has, and the composition may really crystallise or unmix. VASP then calculated the cells in r²SCAN+rVV10 at one k-point, without spin. A cell counts as relaxed if no force is over 0.15 eV/Å. A learned potential proposes how the ions follow a strain or a field, and directions in which it slides are pinned. That can leave one cell's modulus a fifth too high. The moduli are Voigt's averages, an upper bound. Neighbours are counted within 1.32 times the cation's usual distance to its three nearest anions, and their means are over the cations. The mean bond length averages each kind of bond's median. The formation energy is from the elements' crystals and molecules, whose runs had their own cutoff and k-meshes, with no correction. The electrons' responses are plain r²SCAN's. The spectrum is of independent electrons on a finer mesh, with the empty bands raised by HSE06's shift. Tauc's line is fitted where α is 30,000 to 200,000 per cm, and no gap is given where it ends well below the cells' lowest transitions. The index is at 633 nm, from ε∞ in a finite field, with that spectrum's dispersion.", "check_against_measurements": {"summary": "Against measurements on dense films and bulk glasses of oxides and oxynitrides, this method's mean error, and its root-mean-square error in a change, were: density 1% low and 5% (45 cases); Young's modulus 18% low and 21% (29 cases); index 1% high and 3% (34 cases); dielectric constant κ 3% low and 37% (76 cases); Tauc gap 13% low and 23% (31 cases, and 1 with no value). Over amorphous materials of all sorts, they were 1% high and 2% for 50 bond lengths, and 1% high and 13% for 53 coordination numbers. No formation energy or thermal conductivity was compared.", "properties": {"density": {"bar": "met", "least_change_taken_as_resolved": "12%"}, "Young's modulus": {"bar": "missed, with an error in a change of 21% (23% among films), against a bar of 11% and 64% for predicting no change", "least_change_taken_as_resolved": "26%"}, "refractive index": {"bar": "missed, with an error in a change of 4.1% among films, against a bar of 3.5% and 19% for predicting no change", "least_change_taken_as_resolved": "7%"}, "dielectric constant κ": {"bar": "missed, with an error in a change of 37% (45% among films), against a bar of 15% and 90% for predicting no change", "least_change_taken_as_resolved": "45%"}, "Tauc gap": {"bar": "missed, with an error in a change of 23%, against a bar of 9% and 39% for predicting no change", "least_change_taken_as_resolved": "26%"}, "mean bond length": {"bar": "missed, with an error in a change of 2.7% among films, against a bar of 2% and 22% for predicting no change", "least_change_taken_as_resolved": "4%"}, "mean coordination number": {"bar": "missed, with an error in a change of 13% (15% among films), against a bar of 10% and 69% for predicting no change", "least_change_taken_as_resolved": "17%"}}}, "atoms_in_the_cell": {"La": 3, "N": 47, "O": 12, "Si": 39}, "density_g_per_cm3": 3.199, "youngs_modulus_gpa": 188.912, "mean_coordination": 4.19, "mean_bond_length_angstrom": 1.828, "formation_energy_ev_per_atom": -1.493, "static_dielectric_constant": 8.395, "refractive_index": 1.945, "tauc_gap_ev": 4.637, "bulk_modulus_gpa": 130.418, "shear_modulus_gpa": 75.049, "electronic_dielectric_constant": 3.689, "hse06_gap_between_levels_at_gamma_ev": 4.487, "failures": [], "structure_from_the_learned_potential": {"cubic_cell_side_angstrom": 10.712, "positions_angstrom": {"La": [[6.346, 7.485, 3.957], [1.273, 1.563, 9.349], [2.331, 6.589, 2.596]], "N": [[2.213, 9.036, 5.608], [7.377, 5.113, 0.865], [4.308, 5.275, 7.81], [0.499, 5.775, 4.079], [7.72, 8.67, 10.042], [3.093, 2.253, 0.388], [1.926, 10.452, 0.287], [5.033, 5.247, 2.385], [4.302, 5.255, 5.032], [8.16, 7.504, 7.47], [8.986, 7.047, 2.625], [6.7, 0.794, 3.592], [7.621, 9.331, 5.278], [6.694, 6.181, 9.118], [4.971, 4.361, 10.39], [8.688, 6.885, 5.184], [5.676, 8.688, 8.197], [6.23, 8.753, 2.009], [7.86, 2.449, 7.53], [0.334, 2.603, 0.551], [7.245, 0.297, 0.813], [6.283, 0.478, 6.629], [4.218, 6.943, 10.05], [5.993, 2.637, 1.436], [9.638, 4.343, 2.138], [0.044, 8.404, 3.802], [4.997, 8.883, 5.432], [4.398, 0.391, 1.989], [4.92, 9.475, 0.001], [1.246, 10.552, 7.742], [1.787, 4.27, 2.39], [2.31, 2.421, 5.426], [5.747, 1.957, 9.368], [10.605, 8.784, 9.331], [10.161, 9.001, 0.967], [2.844, 8.402, 8.609], [10.386, 2.592, 7.248], [1.75, 7.573, 0.432], [1.976, 1.516, 2.546], [10.665, 3.099, 4.51], [9.206, 1.621, 2.601], [0.512, 0.372, 4.554], [9.239, 6.484, 10.654], [10.26, 8.966, 6.385], [5.086, 2.881, 6.554], [3.563, 0.484, 4.687], [4.64, 2.71, 3.824]], "O": [[1.975, 5.648, 9.114], [1.594, 4.401, 6.91], [8.352, 2.515, 0.173], [9.167, 4.883, 6.758], [8.793, 4.353, 9.201], [9.291, 0.12, 7.959], [3.669, 8.812, 3.074], [6.636, 5.337, 6.334], [8.628, 9.81, 2.917], [8.775, 1.112, 5.362], [3.104, 3.175, 8.743], [3.906, 10.415, 7.401]], "Si": [[2.509, 7.075, 9.73], [2.715, 4.665, 8.057], [5.09, 4.702, 6.4], [4.693, 9.435, 1.803], [10.541, 9.695, 7.914], [4.543, 4.377, 3.68], [7.943, 0.449, 2.392], [9.046, 3.666, 7.789], [2.028, 1.181, 4.204], [7.172, 0.196, 5.147], [7.045, 7.829, 8.686], [0.596, 9.408, 5.094], [4.416, 8.539, 9.381], [2.866, 0.729, 1.278], [3.637, 9.484, 4.695], [6.637, 9.413, 0.449], [8.694, 8.401, 6.083], [8.87, 5.761, 1.519], [6.848, 1.831, 0.13], [9.547, 2.786, 1.293], [0.97, 9.066, 0.112], [8.09, 6.048, 6.532], [9.365, 8.183, 10.382], [9.97, 6.836, 4.071], [5.85, 4.389, 1.181], [4.265, 2.872, 9.965], [0.91, 3.19, 6.022], [10.004, 1.543, 4.122], [7.978, 5.506, 10.015], [9.112, 1.405, 7.013], [2.507, 9.538, 7.343], [9.668, 8.667, 2.5], [5.065, 5.693, 9.327], [5.389, 1.606, 2.727], [0.284, 4.336, 3.274], [6.183, 1.958, 7.596], [5.324, 9.724, 6.864], [4.022, 2.076, 5.355], [1.753, 2.872, 1.469]]}}, "structure_relaxed_by_dft": {"cubic_cell_side_angstrom": 10.704, "positions_angstrom": {"La": [[6.352, 7.491, 3.97], [1.26, 1.565, 9.342], [2.341, 6.583, 2.586]], "N": [[2.213, 9.023, 5.609], [7.37, 5.102, 0.869], [4.299, 5.28, 7.804], [0.51, 5.761, 4.089], [7.716, 8.669, 10.027], [3.085, 2.251, 0.379], [1.935, 10.442, 0.282], [5.028, 5.258, 2.386], [4.297, 5.25, 5.035], [8.155, 7.499, 7.461], [8.995, 7.036, 2.619], [6.694, 0.791, 3.588], [7.618, 9.316, 5.263], [6.684, 6.174, 9.108], [4.961, 4.357, 10.384], [8.68, 6.874, 5.174], [5.668, 8.676, 8.193], [6.226, 8.739, 2.006], [7.847, 2.447, 7.521], [0.333, 2.61, 0.544], [7.239, 0.293, 0.811], [6.291, 0.469, 6.634], [4.21, 6.943, 10.051], [5.978, 2.635, 1.436], [9.63, 4.332, 2.139], [0.053, 8.394, 3.795], [5.003, 8.89, 5.421], [4.396, 0.39, 1.994], [4.917, 9.464, 0.008], [1.241, 10.56, 7.72], [1.792, 4.266, 2.39], [2.306, 2.429, 5.421], [5.737, 1.947, 9.365], [10.601, 8.794, 9.326], [10.152, 9.003, 0.966], [2.837, 8.397, 8.607], [10.371, 2.587, 7.231], [1.754, 7.575, 0.449], [1.976, 1.518, 2.539], [10.654, 3.087, 4.504], [9.198, 1.617, 2.593], [0.513, 0.368, 4.544], [9.219, 6.49, 10.646], [10.254, 8.957, 6.376], [5.083, 2.879, 6.557], [3.558, 0.485, 4.68], [4.648, 2.713, 3.83]], "O": [[1.972, 5.641, 9.123], [1.58, 4.406, 6.908], [8.341, 2.508, 0.171], [9.17, 4.878, 6.746], [8.791, 4.353, 9.192], [9.274, 0.112, 7.954], [3.667, 8.793, 3.07], [6.635, 5.325, 6.323], [8.618, 9.797, 2.914], [8.772, 1.098, 5.353], [3.093, 3.174, 8.729], [3.902, 10.407, 7.395]], "Si": [[2.503, 7.072, 9.732], [2.708, 4.668, 8.049], [5.085, 4.696, 6.401], [4.693, 9.429, 1.805], [10.535, 9.692, 7.901], [4.56, 4.38, 3.684], [7.936, 0.448, 2.388], [9.036, 3.661, 7.779], [2.023, 1.187, 4.197], [7.157, 0.185, 5.142], [7.04, 7.819, 8.677], [0.6, 9.401, 5.087], [4.41, 8.538, 9.379], [2.871, 0.731, 1.275], [3.632, 9.479, 4.696], [6.637, 9.403, 0.445], [8.689, 8.393, 6.073], [8.866, 5.748, 1.514], [6.835, 1.828, 0.136], [9.539, 2.78, 1.288], [0.971, 9.064, 0.115], [8.088, 6.041, 6.525], [9.36, 8.183, 10.37], [9.974, 6.825, 4.069], [5.842, 4.386, 1.181], [4.259, 2.867, 9.953], [0.905, 3.194, 6.01], [9.994, 1.535, 4.115], [7.966, 5.501, 10.007], [9.097, 1.4, 7.008], [2.498, 9.53, 7.341], [9.663, 8.658, 2.498], [5.053, 5.692, 9.326], [5.382, 1.607, 2.731], [0.289, 4.33, 3.273], [6.172, 1.951, 7.594], [5.322, 9.716, 6.866], [4.016, 2.084, 5.353], [1.747, 2.874, 1.462]]}}, "run_times": ["melt and quench on the learned potential PET-MAD-S 1.6 (with VASP's single points, to correct its pressure), 6 runs (96 to 103 atoms): 6,103 to 8,327 s each on 4 vCPUs (AMD EPYC).", "r²SCAN+rVV10 relaxation in VASP, 6 runs (96 to 103 atoms): 192 to 557 s each on 16 vCPUs (AMD EPYC, Intel Xeon).", "r²SCAN response to a field in VASP, 4 runs (96 to 101 atoms): 1,399 to 1,767 s each on 16 vCPUs (AMD EPYC).", "r²SCAN+rVV10 force constants in VASP, 4 runs (96 to 101 atoms): 518 to 1,109 s each on 16 vCPUs (AMD EPYC, Intel Xeon).", "r²SCAN+rVV10 elastic constants in VASP, 6 runs (96 to 103 atoms): 605 to 988 s each on 16 vCPUs (AMD EPYC, Intel Xeon).", "HSE06 levels in VASP, 4 runs (96 to 101 atoms): 96 to 189 s each on 16 vCPUs (AMD EPYC, Intel Xeon).", "r²SCAN optical spectrum in VASP, 4 runs (96 to 101 atoms): 605 to 997 s each on 16 vCPUs (AMD EPYC, Intel Xeon)."]}